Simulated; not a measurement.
{"formula": "GdYZn2As2O2", "space_group": "P4mm", "property": "orbital make-up of the electronic states", "method": {"name": "r²SCAN, with Löwdin's projections of the states", "program": "our DFT code", "known_error": "In our tests on 61 crystals, our DFT code and VASP agreed within 0.05 eV on a centre and 1 point on a share nine times in ten, but another choice of orbitals often changes a share by 10 to 60% of itself, and typically moves a centre by 0.1 eV, or by 0.3 for an early metal's d and 0.7 for a metal's p."}, "notes": ["Our DFT code projects the states on free atoms' orbitals, made orthogonal by Löwdin's method, and our own script averages over energy, so counts and shares are approximate.", "A shell's centre is the mean energy of the middle 80% of its filled states, over all its element's atoms, and its marks are the means around their 10% and 90% points. Its count includes its share of the bonds, so a formally empty shell has one too.", "What a shell has below the lowest energy that is counted, as in the 2s bands of N, O and F, is left out, so its count can be short.", "In our tests against measurement (in arXiv:1505.05245 and arXiv:2007.11150), r²SCAN put the d states of Zn and Cd 1.6 to 3.2 eV too high.", "r²SCAN puts Gd's filled 4f states about 3 eV too high, and its empty ones too low.", "Energies are from the valence-band top, and states are counted down to −12 eV, or −17 for Zn 3d and As 4s. A shell may have gaps between its marks, so its centre is a mean and needn't be a level. Weight in a distant band can pull a mark far out, and the centre too.", "The shares of the highest filled and the lowest empty state are means over any states that are degenerate with them. Those within 0.3 eV can differ, since a flatter band nearby can outweigh that state.", "The d shells of Gd and Y are wide enough to take in part of the neighbours' states, so their weight in the filled states can be too high.", "These states are calculated without spin–orbit coupling, which would split Gd 4f.", "The remaining notes are on the crystal's structure and ground state.", "The gap in r²SCAN is typically 20 to 30% too narrow, by our tests.", "r²SCAN can choose the wrong magnetic order, or give one to a crystal that really has none."], "caution": "Some of these results are doubtful; see the notes after them.", "values": {"filled_shells": {"Gd 5d": {"electrons_per_atom": 1.4, "centre_eV": -4.48, "lower_mark_eV": -7.5, "upper_mark_eV": -2.0}, "Gd 4f": {"electrons_per_atom": 7.1, "centre_eV": -4.91, "lower_mark_eV": -5.2, "upper_mark_eV": -4.3}, "Y 4d": {"electrons_per_atom": 1.3, "centre_eV": -4.51, "lower_mark_eV": -7.2, "upper_mark_eV": -2.1}, "Zn 3d": {"electrons_per_atom": 10.0, "centre_eV": -7.52, "lower_mark_eV": -7.9, "upper_mark_eV": -7.2}, "As 4s": {"electrons_per_atom": 1.7, "centre_eV": -10.86, "lower_mark_eV": -12.0, "upper_mark_eV": -5.5}, "As 4p": {"electrons_per_atom": 4.5, "centre_eV": -2.72, "lower_mark_eV": -5.9, "upper_mark_eV": -0.8}, "O 2p": {"electrons_per_atom": 4.9, "centre_eV": -4.3, "lower_mark_eV": -5.5, "upper_mark_eV": -2.9}}, "shares_within_0.3_eV_of_the_valence_band_top_percent": {"As 4p": 83, "Zn 3d": 4, "Gd 5d": 3, "O 2p": 3, "Y 4d": 3, "Gd 4f": 1, "the rest": 3}, "shares_within_0.3_eV_of_the_conduction_band_bottom_percent": {"Y 4d": 24, "Gd 5d": 16, "Gd 4f": 8, "O 2p": 3, "As 4p": 3, "As 4s": 3, "Zn 3d": 1, "the rest": 42}, "shares_of_the_highest_filled_state_percent": {"As 4p": 84, "O 2p": 5, "Zn 3d": 4, "Y 4d": 3, "Gd 5d": 3, "the rest": 2}, "shares_of_the_lowest_empty_state_percent": {"Gd 5d": 10, "Gd 4f": 8, "Y 4d": 6, "Zn 3d": 1, "the rest": 74}}, "structure": {"cell": {"a": 3.953, "c": 8.9}, "sites": [["Gd", "1a", 0, 0, 0], ["Y", "1b", 0.5, 0.5, 0.2479], ["Zn", "2c", 0.5, 0, 0.6257], ["As", "1a", 0, 0, 0.4467], ["As", "1b", 0.5, 0.5, 0.8051], ["O", "2c", 0.5, 0, 0.128]], "relaxed_in": "r²SCAN", "starting_structure": "a calculated one from the Open Quantum Materials Database"}, "ground_state": {"method": "r²SCAN", "program": "our DFT code", "energy_above_hull_meV_per_atom": 1, "magnetic_order": "antiferromagnetic"}, "notes_on_the_results": {"notes": ["The rest of the states lies in shells that aren't named, such as most elements' outer s, or in no orbital, as between the atoms. At the conduction-band bottom it is so large that the named shells are a poor description. Most metals' empty p shells aren't projected on, so their neighbours' counts and shares take in part of that weight."]}, "run_times": {"this_property": ["Our DFT code, r²SCAN single point with density of states (16 atoms, 75 k-points, 700-point k-mesh for the density of states, spin-polarised): 2.9 min on 16 vCPUs (Intel Xeon)."]}}